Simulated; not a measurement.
{"formula": "La3PdPt3", "space_group": "Imm2", "property": "plasma frequency and Fermi velocity", "method": {"name": "r²SCAN", "program": "The DFT code and BoltzTraP2 26.3.1", "known_error": "In our tests on 28 metals, its plasma frequencies missed the measured ones by 13% in the median and were mostly too high, most of all in the magnets Fe and FeSn, at 1.7 and 2.6 times the measured."}, "notes": ["BoltzTraP2 interpolated the bands from 534 irreducible k-points. The sums over the Fermi surface are at 300 K, without spin–orbit coupling. The plasma frequency is Drude's, unscreened. All electrons are taken to have one mean free path λ, which isn't calculated. Correlations that make electrons heavier are left out."], "structure": {"cell": {"a": 4.021, "b": 4.259, "c": 19.925}, "sites": [["La", "2a", 0, 0, 0], ["La", "2a", 0, 0, 0.3683], ["La", "2b", 0, 0.5, 0.1804], ["Pd", "2b", 0, 0.5, 0.7521], ["Pt", "2a", 0, 0, 0.5253], ["Pt", "2a", 0, 0, 0.8429], ["Pt", "2b", 0, 0.5, 0.6194]], "relaxed_in": "r²SCAN", "starting_structure": "a calculated one from the Alexandria database"}, "values": {"plasma_frequency_eV": 3.51, "rms_fermi_velocity_1e5_m_per_s": 4.23, "resistivity_times_mean_free_path_1e-16_ohm_m2": 18.4, "lowest_plasma_frequency_eV": 3.28, "highest_plasma_frequency_eV": 3.72, "resistivity_times_mean_free_path_along_best_axis_1e-16_ohm_m2": 15.4, "resistivity_times_mean_free_path_along_worst_axis_1e-16_ohm_m2": 20.6}, "ground_state": {"method": "r²SCAN", "program": "dft", "energy_above_hull_meV_per_atom": 33, "magnetic_order": "none"}, "notes_on_the_results": {"notes": ["The plasma frequency is 3.72 eV along c, 3.51 along b and 3.28 along a, with a root mean square of 3.51. On their own k-mesh, these sums have 0.64 states per eV and atom at the Fermi level.", "The resistivity times λ is 15.4 × 10⁻¹⁶ Ω m² along c, 20.3 along b and 20.6 along a, with a harmonic mean of 18.4."]}, "run_times": {"this_property": ["r²SCAN single point with band energies (7 atoms, 240 k-points, bands at 82 k-points): 21 s on 4 vCPUs (AMD EPYC).", "r²SCAN single point with band energies, 4 runs (7 atoms, 240 k-points): from 15 s (bands at 320 k-points) to 35 s (bands at 534 k-points) on 16 vCPUs, summing to 1.8 min.", "BoltzTraP2, band interpolation and Boltzmann transport, 3 runs (7 atoms, 5 bands): from 3 s (82 irreducible k-points) to 5 s (534 irreducible k-points) on 4 vCPUs (AMD EPYC), summing to 11 s.", "Together these used 31 vCPU-minutes."]}}